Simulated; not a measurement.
{"formula": "FeNi2", "space_group": "I4_1/amd", "property": "Bader charges", "method": {"name": "r²SCAN, with Bader's analysis of the density", "program": "our DFT code", "known_error": "In our tests on over 100 crystals, our DFT code's and VASP's mean charges of an element differed by 0.01 e in the median, and by about 0.3 e at most, in perchlorates, where our DFT code's match a calculation with all the electrons."}, "notes": ["Sites are numbered by element in the order of the structure's list, and are given only where an element's atoms differ by 0.05 e or more.", "A Bader charge is not an oxidation state: in a salt it's usually smaller, and in an alloy it also counts how the atoms share the space.", "Our own script averages the atoms' charges, and gives any maximum of the density on a bond between two like atoms of a non-metal or metalloid to those atoms.", "Electrons between the atoms, as in an electride, count as an atom's unless the density has a maximum there.", "The remaining notes are on the crystal's structure and ground state.", "r²SCAN puts the magnetic metals Cr, Fe and Co too low in energy beside many of their compounds, so one that has been made can seem unstable, most of all where that element is among its competing phases.", "r²SCAN can give a metal moments that are too large, or that the real one lacks, and can choose the wrong order."], "structure": {"origin_choice": 2, "cell": {"a": 3.523, "c": 21.236}, "sites": [["Fe", "8e", 0, 0.25, 0.2932], ["Ni", "8e", 0, 0.25, 0.125], ["Ni", "8e", 0, 0.25, 0.7921]], "relaxed_in": "r²SCAN", "starting_structure": "a calculated one from the Alexandria database"}, "values": {"mean_charges_e": {"Fe": 0.42, "Ni": -0.21}, "charges_of_unlike_sites_e": {"Ni1": -0.18, "Ni2": -0.24}, "mean_basin_volumes_Å3": {"Fe": 10.4, "Ni": 11.3}}, "ground_state": {"method": "r²SCAN", "program": "our DFT code", "energy_above_hull_meV_per_atom": 15, "magnetic_order": "ferromagnetic"}, "run_times": {"this_property": ["Our DFT code, r²SCAN single point with Bader charges (12 atoms, 675 k-points, spin-polarised): 38 s on 16 vCPUs (AMD EPYC)."]}}